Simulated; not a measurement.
{"property": "how strain changes a hop's barrier", "host": "zinc-blende InP", "formula": "InP", "defect": "an interstitial vanadium", "symbol": "V_i", "method": "Plane-wave PAW DFT, in a supercell of 256 sites with one k-point away from Γ, Gaussian smearing of 0.01 eV and no symmetry, at 0 K and without vibrations, dispersion or spin–orbit coupling. The starts are the lowest form and the highest saddle of the lowest path for long-range travel that a search with elastic bands had found in r²SCAN, without strain and with an older build. r²SCAN relaxed the atoms to 0.005 eV/Å without strain, and to 0.01 at each strain of the series. The saddle, to twice those forces, came from a minimum-mode search that tested its curvature and order once but not its ends, and was mostly followed by relaxations across that mode and our own Newton steps along it. HSE06 and PBEsol each moved the atoms again, without strain. Each method has its own lattice and elastic constants, and its cutoff's middle is 450 eV in r²SCAN, 390 eV in HSE06 and 390 eV in PBEsol. Each relaxed cell was searched for lower electronic states, with an open shell's net spin held. A strained one starts from the unstrained structure and magnetic order, so another form may come lower under strain. Dipoles come from the stress less the perfect supercell's, averaged over the defect's own symmetry. Charged formation energies have Kumagai and Oba's correction, with r²SCAN's static permittivity and its slope in the strain. Their dipoles take the band edge's own slope, in place of the program's estimated offset. A barrier is a plain difference of energies.", "known_error": "This kind missed its check against measurements. The main methods missed five measured migration volumes, all small, by 93% of their mean size on average. Only one was in a host with a gap, germanium, where r²SCAN has the right sign but over twice the size. No saddle's anisotropy was checked. A migration volume can depend on the supercell's size, mostly in oxides and Ge. In r²SCAN a larger supercell changed 13 of 77 migration volumes by over 10% and 0.5 Å³, with a median of 19% among those. Ten of them were among the 32 in oxides, and two among the five in Ge.", "definitions": "Strain and stress are positive in tension. The conventional cell's a lies along x and its b in the plane of x and y, and tensors are listed as xx, yy, zz, yz, xz and xy. The elastic dipole is minus the formation energy's slope in the strain, with the atoms' chemical potentials fixed. The relaxation volume is that energy's slope in the pressure, where 1 Å³ is 6.24 meV/GPa. It's the crystal's change of volume at a fixed number of sites. An atom's listed neighbours are only its nearest, and may leave out bonds that are over about a tenth longer. A charged defect's values depend on where its electrons go, and have the Fermi level tied to the valence band's top unless they name the conduction band. Where a strain splits either edge, dipoles and slopes take its mean. The barrier is the saddle's energy over the lowest form's, which needn't lie beside it, and leaves out the defect's formation. The migration dipole is the saddle's less the mean over the lowest form's orientations, and a positive migration volume means that pressure raises the barrier. Under biaxial strain the crystal is a film on the named plane with a free face, and under uniaxial stress a bar along the named direction with free sides, both by linear elasticity. Slopes are for the printed orientation under each equivalent plane or direction. The series takes at each sign the one that lowers the energy most, as if the defect could turn, and does so for the form and the saddle separately, so it gives the easiest copy of this hop, which needn't be enough for long-range travel. The barrier's slopes hold only while a strain splits the lowest form's orientations by less than kT.", "notes": ["This charge needn't be the stable one at a given Fermi level."], "host_crystal": {"space_group": "F-43m", "a_b_c_Å": {"r²SCAN": [5.907, 5.907, 5.907], "HSE06": [5.902, 5.902, 5.902], "PBEsol": [5.878, 5.878, 5.878]}, "volume_per_atom_Å3": {"r²SCAN": 25.76, "HSE06": 25.7, "PBEsol": 25.39}, "bulk_modulus_GPa": {"r²SCAN": 68, "HSE06": 69, "PBEsol": 67}, "elastic_constants_in_r²SCAN_GPa": {"C11": 98, "C12": 53, "C44": 46}, "band_gap_eV": {"r²SCAN": 1.03, "HSE06": 1.36, "PBEsol": 0.57}, "gap_under_pressure_meV_per_GPa": {"r²SCAN": 85.5, "HSE06": 88.5, "PBEsol": 80.2}}, "lowest_form": {"charge": 3, "net_spin_μB": 2, "structure_in_r²SCAN": {"point_group_within_0.04_Å": "-43m", "in_words": "One V lies between the sites, with 4 P at 2.44 Å and 6 In at 3.15 Å. The largest moments, in μB, are 1.90 on V.", "nearest_atoms_Å": ["V 0.00 0.00 0.00", "P -1.41 -1.41 1.41", "P 1.41 1.41 1.41", "P 1.41 -1.41 -1.41", "P -1.41 1.41 -1.41", "In 0.00 0.00 3.15", "In 0.00 0.00 -3.15", "In 0.00 -3.15 0.00", "In 3.15 0.00 0.00", "In -3.15 0.00 0.00", "In 0.00 3.15 0.00"]}, "Bader_charges_and_volumes_in_r²SCAN": "V +1.21 e and 12.0 Å³; the perfect host's In +0.98 e and 21.6 Å³; the perfect host's P -0.98 e and 30.0 Å³", "elastic_dipole_eV": {"r²SCAN": [9.4, 9.4, 9.4, 0.0, 0.0, 0.0], "HSE06": [9.8, 9.8, 9.8, 0.0, 0.0, 0.0], "PBEsol": [8.4, 8.4, 8.4, 0.0, 0.0, 0.0]}, "relaxation_volume_Å3": {"r²SCAN": 22.0, "HSE06": 22.6, "PBEsol": 20.2}, "relaxation_volume_with_the_Fermi_level_at_the_conduction_band_Å3": {"r²SCAN": 63.1, "HSE06": 65.2, "PBEsol": 58.7}}, "saddle": {"charge": 3, "net_spin_μB": 2, "structure_in_r²SCAN": {"point_group_within_0.04_Å": "3m", "in_words": "One V lies between the sites, with 3 P at 2.42 Å and 3 In at 2.81 Å. The host's other largest moves are In by 0.40 Å, In by 0.40 Å and In by 0.40 Å. The largest moments, in μB, are 2.05 on V.", "nearest_atoms_Å": ["V 0.00 0.00 0.00", "P -0.44 -2.34 0.44", "P 2.34 0.44 0.44", "P -0.44 0.44 -2.34", "In -2.32 -1.12 -1.12", "In 1.12 2.32 -1.12", "In 1.12 -1.12 2.32"]}, "Bader_charges_and_volumes_in_r²SCAN": "V +1.18 e and 12.9 Å³", "elastic_dipole_eV": {"r²SCAN": [8.8, 8.8, 8.8, -0.2, 0.2, 0.2], "HSE06": [8.2, 8.2, 8.2, -0.4, 0.4, 0.4], "PBEsol": [8.4, 8.4, 8.4, -0.1, 0.1, 0.1]}, "relaxation_volume_Å3": {"r²SCAN": 20.6, "HSE06": 19.0, "PBEsol": 20.3}, "relaxation_volume_with_the_Fermi_level_at_the_conduction_band_Å3": {"r²SCAN": 61.7, "HSE06": 61.6, "PBEsol": 58.8}}, "hop": {"largest_moves_between_its_ends": "V by (-1.5, 1.5, 1.5) Å", "barrier_eV": {"r²SCAN": 1.23, "HSE06": 1.28, "PBEsol": 1.11}, "migration_dipole_eV": {"r²SCAN": [-0.6, -0.6, -0.6, -0.2, 0.2, 0.2], "HSE06": [-1.6, -1.6, -1.6, -0.4, 0.4, 0.4], "PBEsol": [0.0, 0.0, 0.0, -0.1, 0.1, 0.1]}, "migration_volume_Å3": {"r²SCAN": -1.4, "HSE06": -3.6, "PBEsol": 0.1}, "slopes_of_the_barrier": {"meV_per_%_of_biaxial_strain": {"(0 0 1), (0 1 0), (1 0 0)": {"r²SCAN": 6, "HSE06": 14, "PBEsol": 0}}, "meV_per_%_of_strain_under_uniaxial_stress": {"[1 1 0], [0 1 -1], [1 0 1]": {"r²SCAN": 0, "HSE06": 4, "PBEsol": -1}, "[1 -1 0], [1 0 -1], [0 1 1]": {"r²SCAN": 5, "HSE06": 11, "PBEsol": 1}}}, "classical_rates_with_an_assumed_prefactor_of_1e13_per_s": {"at_400_°C": {"log10_of_hops_per_s": {"r²SCAN": 3.8, "HSE06": 3.4, "PBEsol": 4.7}, "factor_at_1_GPa_of_pressure": {"r²SCAN": 1.2, "HSE06": 1.5, "PBEsol": 0.99}, "range_of_the_methods_in_decades": 1.3}}}, "agreement_of_the_methods": "Each of the defect's volumes and slopes has 3 methods. Of the 7 that aren't close to zero, they differ on the sign of 2 (the migration volume and the biaxial slope for the barrier on (0 0 1)), and their range is a median 11% of the largest size.", "series_in_r²SCAN": {"hydrostatic_pressure": {"volume_change_%": [-1.5, 0.0, 1.5], "pressure_GPa": [1.06, 0.0, -0.99], "lowest_form": {"mean_distance_from_V_to_its_4_nearest_P_Å": [2.433, 2.439, 2.446]}, "saddle": {"mean_distance_from_V_to_its_3_nearest_P_Å": [2.399, 2.421, 2.447]}, "barrier_eV": [1.226, 1.231, 1.244]}, "biaxial_strain_on_(0 0 1)_unless_another_is_named": {"strain_%": [-2.0, -1.0, 0.0, 1.0, 2.0], "stress_GPa": [-1.98, -0.96, 0.0, 0.9, 1.75], "volume_change_per_unit_strain": 0.91, "lowest_form": {"mean_distance_from_V_to_its_4_nearest_P_Å": [2.431, 2.435, 2.439, 2.444, 2.448]}, "saddle": {"mean_distance_from_V_to_its_3_nearest_P_Å": [2.391, 2.405, 2.421, 2.432, 2.436]}, "barrier_eV": [1.201, 1.219, 1.231, 1.225, 1.196]}, "uniaxial_stress_along_[1 1 0]_unless_another_is_named": {"strain_%": [-1.0, 0.0, 1.0], "stress_GPa": [-0.94, 0.0, 0.91], "volume_change_per_unit_strain": 0.45, "lowest_form": {"mean_distance_from_V_to_its_4_nearest_P_Å": [2.437, 2.439, 2.442]}, "saddle": {"direction": ["[1 -1 0]", null, "[1 1 0]"], "mean_distance_from_V_to_its_3_nearest_P_Å": [2.411, 2.421, 2.425]}, "barrier_eV": [1.223, 1.231, 1.231]}}, "run_times": ["r²SCAN relaxation and search for lower states of the perfect supercell, in the DFT code (256 atoms): 167 s on 32 vCPUs (AMD EPYC).", "r²SCAN relaxation and search for lower states, in the DFT code (257 atoms): 694 s on 32 vCPUs (AMD EPYC 9755).", "r²SCAN relaxations and searches for lower states under strain of the perfect supercell, in the DFT code, 4 runs (256 atoms): 262 to 510 s each on 32 vCPUs (AMD EPYC).", "r²SCAN relaxations and searches for lower states under strain, in the DFT code (257 atoms): 4,212 s on 32 vCPUs (AMD EPYC 9755).", "r²SCAN saddle search and search for lower states, in the DFT code (257 atoms): 5,751 s on 32 vCPUs (AMD EPYC 9755).", "r²SCAN saddle searches and searches for lower states under strain, in the DFT code (257 atoms): 14,981 s on 32 vCPUs (Intel Xeon Platinum 8488C).", "HSE06 relaxation and search for lower states of the perfect supercell, in the DFT code (256 atoms): 72 s on one H200.", "HSE06 relaxation and search for lower states, in the DFT code (257 atoms): 85 s on one H100.", "HSE06 saddle search and search for lower states, in the DFT code (257 atoms): 155 s on one H100.", "PBEsol relaxation and search for lower states of the perfect supercell, in the DFT code (256 atoms): 129 s on 32 vCPUs (AMD EPYC).", "PBEsol relaxation and search for lower states, in the DFT code (257 atoms): 369 s on 32 vCPUs (AMD EPYC 9755).", "PBEsol saddle search and search for lower states, in the DFT code (257 atoms): 546 s on 32 vCPUs (Intel Xeon 6975P-C)."]}